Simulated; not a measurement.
{"material": "amorphous Si₈₆Y₁₄ oxide", "family": "silicate glasses and oxynitrides", "design": {"base": "Si", "second": "Y", "second_percent": 14, "third": null, "third_percent": 0, "fourth": null, "fourth_percent": 0, "nitrogen": 0}, "nominal_atomic_percent": {"O": 65.87, "Si": 29.35, "Y": 4.78}, "method": "One cell of this glass, which learned potentials quenched from the melt and DFT then relaxed. One cell's values scatter about the glass's. Springs kept the hot anions from pairing. So fast a quench leaves more disorder than a real glass has, and the composition may really crystallise or unmix. VASP then calculated the cells in r²SCAN+rVV10 at one k-point, without spin. A cell counts as relaxed if no force is over 0.15 eV/Å. A learned potential proposes how the ions follow a strain or a field, and directions in which it slides are pinned. That can leave one cell's modulus a fifth too high. The moduli are Voigt's averages, an upper bound. Neighbours are counted within 1.32 times the cation's usual distance to its three nearest anions, and their means are over the cations. The mean bond length averages each kind of bond's median. The formation energy is from the elements' crystals and molecules, whose runs had their own cutoff and k-meshes, with no correction. The electrons' responses are plain r²SCAN's. The spectrum is of independent electrons on a finer mesh, with the empty bands raised by HSE06's shift. Tauc's line is fitted where α is 30,000 to 200,000 per cm, and no gap is given where it ends well below the cells' lowest transitions. The index is at 633 nm, from ε∞ in a finite field, with that spectrum's dispersion.", "check_against_measurements": {"summary": "Against measurements on dense films and bulk glasses of oxides and oxynitrides, this method's mean error, and its root-mean-square error in a change, were: density 1% low and 5% (45 cases); Young's modulus 18% low and 21% (29 cases); index 1% high and 3% (34 cases); dielectric constant κ 3% low and 37% (76 cases); Tauc gap 13% low and 23% (31 cases, and 1 with no value). Over amorphous materials of all sorts, they were 1% high and 2% for 50 bond lengths, and 1% high and 13% for 53 coordination numbers. No formation energy or thermal conductivity was compared.", "properties": {"density": {"bar": "met", "least_change_taken_as_resolved": "12%"}, "Young's modulus": {"bar": "missed, with an error in a change of 21% (23% among films), against a bar of 11% and 64% for predicting no change", "least_change_taken_as_resolved": "26%"}, "refractive index": {"bar": "missed, with an error in a change of 4.1% among films, against a bar of 3.5% and 19% for predicting no change", "least_change_taken_as_resolved": "7%"}, "dielectric constant κ": {"bar": "missed, with an error in a change of 37% (45% among films), against a bar of 15% and 90% for predicting no change", "least_change_taken_as_resolved": "57%"}, "Tauc gap": {"bar": "missed, with an error in a change of 23%, against a bar of 9% and 39% for predicting no change", "least_change_taken_as_resolved": "26%"}, "mean bond length": {"bar": "missed, with an error in a change of 2.7% among films, against a bar of 2% and 22% for predicting no change", "least_change_taken_as_resolved": "4%"}, "mean coordination number": {"bar": "missed, with an error in a change of 13% (15% among films), against a bar of 10% and 69% for predicting no change", "least_change_taken_as_resolved": "17%"}}}, "atoms_in_the_cell": {"O": 64, "Si": 29, "Y": 4}, "density_g_per_cm3": 2.628, "youngs_modulus_gpa": 65.035, "mean_coordination": 4.242, "mean_bond_length_angstrom": 1.743, "formation_energy_ev_per_atom": -3.064, "static_dielectric_constant": 5.177, "refractive_index": 1.534, "tauc_gap_ev": 6.947, "bulk_modulus_gpa": 41.333, "shear_modulus_gpa": 26.271, "electronic_dielectric_constant": 2.324, "hse06_gap_between_levels_at_gamma_ev": 5.963, "failures": [], "structure_from_the_learned_potential": {"cubic_cell_side_angstrom": 11.186, "positions_angstrom": {"O": [[8.387, 10.773, 9.105], [4.842, 2.983, 0.827], [11.16, 3.0, 11.179], [4.741, 1.44, 3.368], [8.524, 6.44, 0.183], [1.785, 8.365, 4.259], [7.073, 1.901, 1.904], [2.966, 1.344, 6.644], [2.274, 6.429, 6.669], [6.79, 1.957, 4.991], [4.267, 8.152, 11.075], [8.457, 1.151, 11.067], [7.112, 10.923, 6.508], [6.324, 10.766, 3.984], [3.83, 6.866, 3.822], [1.972, 7.401, 1.933], [2.071, 10.011, 6.641], [5.767, 3.756, 3.203], [10.436, 10.058, 3.533], [8.906, 8.298, 8.644], [6.985, 4.534, 1.174], [6.385, 9.266, 8.476], [7.53, 8.863, 10.801], [4.017, 8.056, 7.495], [9.724, 1.793, 1.972], [8.779, 7.376, 6.239], [7.614, 2.086, 8.759], [10.731, 10.624, 6.222], [6.969, 6.498, 4.427], [2.403, 2.31, 4.216], [4.139, 5.462, 0.402], [0.032, 4.98, 6.349], [7.015, 4.576, 8.144], [4.608, 10.565, 1.668], [2.26, 3.891, 6.269], [9.601, 4.37, 1.484], [2.529, 3.491, 10.72], [4.633, 10.423, 6.687], [6.067, 0.415, 10.132], [8.303, 10.765, 2.111], [9.467, 3.65, 7.826], [6.303, 8.508, 5.903], [5.662, 6.328, 9.674], [0.627, 3.063, 2.546], [8.506, 4.061, 10.261], [11.137, 8.286, 7.21], [4.876, 3.852, 9.559], [10.142, 6.123, 8.311], [3.069, 6.408, 9.356], [0.09, 1.268, 4.472], [2.217, 10.475, 11.049], [1.533, 5.678, 4.24], [4.598, 5.439, 7.447], [9.189, 8.425, 1.694], [8.233, 8.85, 4.122], [0.634, 10.334, 8.743], [3.188, 11.034, 8.817], [3.749, 10.166, 3.954], [0.659, 4.031, 8.855], [8.822, 0.461, 4.725], [6.642, 7.553, 1.686], [1.301, 1.489, 9.582], [4.537, 3.101, 5.457], [1.56, 0.492, 2.436]], "Si": [[6.11, 9.737, 6.956], [5.573, 5.036, 8.671], [3.226, 11.054, 7.194], [8.453, 4.872, 0.457], [0.509, 9.799, 7.211], [8.15, 3.592, 8.749], [7.834, 9.278, 9.275], [9.035, 9.51, 2.878], [9.746, 7.494, 7.543], [4.048, 3.935, 10.951], [1.527, 5.255, 5.803], [8.398, 1.046, 1.469], [2.183, 6.997, 3.451], [7.61, 7.747, 5.151], [4.254, 6.708, 10.475], [1.725, 11.12, 9.672], [4.897, 11.009, 3.194], [5.467, 2.541, 4.294], [10.714, 4.673, 7.86], [7.552, 0.822, 9.761], [3.0, 2.632, 5.65], [6.182, 3.203, 1.687], [1.122, 3.025, 10.059], [10.598, 3.079, 1.498], [10.362, 11.179, 4.745], [3.477, 6.598, 7.779], [7.937, 7.822, 0.814], [7.263, 0.406, 5.036], [1.176, 1.729, 3.343]], "Y": [[3.612, 8.518, 5.402], [2.27, 9.687, 2.189], [4.561, 10.22, 10.712], [5.645, 6.14, 2.837]]}}, "structure_relaxed_by_dft": {"cubic_cell_side_angstrom": 11.151, "positions_angstrom": {"O": [[8.365, 10.745, 9.066], [4.821, 2.948, 0.83], [11.129, 2.992, 11.147], [4.724, 1.435, 3.394], [8.475, 6.423, 0.149], [1.758, 8.334, 4.248], [7.054, 1.872, 1.913], [2.95, 1.35, 6.631], [2.267, 6.432, 6.639], [6.783, 1.958, 4.998], [4.219, 8.132, 11.103], [8.433, 1.158, 11.026], [7.111, 10.872, 6.492], [6.321, 10.73, 3.97], [3.8, 6.85, 3.788], [1.927, 7.39, 1.907], [2.059, 9.982, 6.608], [5.757, 3.741, 3.197], [10.425, 10.014, 3.518], [8.87, 8.266, 8.625], [6.958, 4.5, 1.145], [6.348, 9.24, 8.46], [7.497, 8.857, 10.78], [3.989, 8.07, 7.492], [9.708, 1.78, 1.97], [8.742, 7.324, 6.229], [7.563, 2.089, 8.711], [10.683, 10.579, 6.207], [6.938, 6.448, 4.408], [2.414, 2.333, 4.203], [4.121, 5.435, 0.421], [0.019, 4.987, 6.322], [7.007, 4.6, 8.106], [4.631, 10.554, 1.651], [2.245, 3.894, 6.271], [9.562, 4.364, 1.478], [2.53, 3.467, 10.673], [4.621, 10.404, 6.641], [6.044, 0.429, 10.096], [8.292, 10.711, 2.098], [9.441, 3.613, 7.772], [6.277, 8.464, 5.886], [5.633, 6.337, 9.666], [0.629, 3.077, 2.553], [8.497, 4.04, 10.209], [11.102, 8.237, 7.186], [4.886, 3.853, 9.533], [10.099, 6.086, 8.308], [3.044, 6.404, 9.343], [0.121, 1.259, 4.465], [2.212, 10.433, 11.02], [1.52, 5.651, 4.216], [4.582, 5.457, 7.429], [9.168, 8.372, 1.689], [8.219, 8.805, 4.121], [0.628, 10.279, 8.72], [3.18, 10.989, 8.787], [3.744, 10.117, 3.927], [0.663, 4.012, 8.816], [8.809, 0.464, 4.692], [6.611, 7.534, 1.689], [1.289, 1.475, 9.54], [4.534, 3.114, 5.468], [1.58, 0.509, 2.412]], "Si": [[6.085, 9.7, 6.931], [5.566, 5.052, 8.647], [3.217, 11.021, 7.164], [8.423, 4.856, 0.435], [0.503, 9.752, 7.185], [8.124, 3.585, 8.696], [7.802, 9.254, 9.248], [9.019, 9.46, 2.873], [9.708, 7.452, 7.529], [4.045, 3.912, 10.92], [1.515, 5.252, 5.782], [8.383, 1.031, 1.465], [2.148, 6.974, 3.422], [7.581, 7.698, 5.136], [4.221, 6.696, 10.476], [1.718, 11.075, 9.643], [4.894, 10.975, 3.187], [5.46, 2.544, 4.304], [10.678, 4.648, 7.829], [7.53, 0.832, 9.719], [2.995, 2.643, 5.647], [6.166, 3.174, 1.685], [1.118, 3.01, 10.023], [10.567, 3.079, 1.5], [10.345, 11.14, 4.725], [3.453, 6.606, 7.768], [7.905, 7.796, 0.81], [7.256, 0.405, 5.027], [1.194, 1.739, 3.33]], "Y": [[3.588, 8.483, 5.376], [2.271, 9.656, 2.148], [4.567, 10.185, 10.677], [5.608, 6.112, 2.824]]}}, "run_times": ["melt and quench on the learned potential PET-MAD-S 1.6 (with VASP's single points, to correct its pressure), 6 runs (97 to 102 atoms): 2,864 to 11,192 s each on 4 vCPUs (AMD EPYC, Intel Xeon).", "r²SCAN+rVV10 relaxation in VASP, 6 runs (97 to 102 atoms): 218 to 645 s each on 16 vCPUs (AMD EPYC, Intel Xeon).", "r²SCAN response to a field in VASP, 4 runs (97 to 102 atoms): 1,168 to 2,360 s each on 16 vCPUs (AMD EPYC).", "r²SCAN+rVV10 force constants in VASP, 4 runs (97 to 102 atoms): 379 to 836 s each on 16 vCPUs (AMD EPYC, Intel Xeon).", "r²SCAN+rVV10 elastic constants in VASP, 4 runs (97 to 102 atoms): 851 to 1,527 s each on 16 vCPUs (AMD EPYC).", "HSE06 levels in VASP, 4 runs (97 to 102 atoms): 169 to 250 s each on 16 vCPUs (AMD EPYC).", "r²SCAN optical spectrum in VASP, 4 runs (97 to 102 atoms): 619 to 1,122 s each on 16 vCPUs (AMD EPYC).", "r²SCAN+rVV10 elastic constants in VASP, with no result, 2 runs: 650 to 735 s each on 16 vCPUs (Intel Xeon)."]}